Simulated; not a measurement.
{"formula": "KBC4N4", "space_group": "I4_1/a", "property": "phonon spectrum", "method": {"name": "harmonic phonons by finite displacements in r²SCAN", "program": "The DFT code for the forces and phonopy 4.13 for the interpolation, with our own scripts for the force constants and sums", "known_error": "In our tests of r²SCAN on insulators without moments, the highest optical frequency at Γ, without any longitudinal shift, was typically 1.3% from the measured one (91 crystals) and the entropy at 298 K 1.2% (62), with nine in ten within about 6 and 4%, but one soft polar mode was 30% too low."}, "notes": ["The force constants are from frozen waves at 4 distinct wavevectors, on a superlattice that is at least 13 Å across.", "The LO–TO splitting is from Born charges and ε∞ found by perturbation theory with r²SCAN.", "The sums over the modes are given whether or not the crystal survives to each temperature, and leave out anharmonicity and thermal expansion.", "An instability between the calculated wavevectors could be missed, as could a weak one to a uniform strain.", "The Debye temperature is that of a Debye spectrum with the same mean frequency, and can lie far from the usual one, which rests on the sound waves.", "The dispersion's lines are in the reciprocal axes of the conventional cell, and run from Γ up to the wave that doubles the primitive cell. A point with * is interpolated, which is least sure for the lowest branches, and can make a real mode imaginary. At ζ = 0 the longitudinal modes have their shift for that direction.", "Wavevectors q are in the reciprocal axes of the conventional cell.", "The remaining notes are on the crystal's structure and ground state.", "The gap in r²SCAN is typically 20 to 30% too narrow, by our tests."], "values": {"has_imaginary_modes": false, "highest_frequency_cm-1": 2301, "optical_frequencies_at_gamma_cm-1": [72, 72, 78, 85, 85, 91, 103, 103, 104, 106, 106, 106, 111, 111, 116, 121, 131, 150, 152, 152, 172, 174, 175, 179, 179, 339, 339, 341, 341, 345, 347, 495, 496, 500, 501, 510, 510, 513, 513, 542, 542, 543, 546, 950, 953, 962, 962, 962, 962, 2296, 2296, 2296, 2297, 2297, 2297, 2299, 2301], "frequencies_at_zone_boundary_cm-1": {"q = (0, 0, 1)": [40, 40, 50, 50, 74, 74, 81, 81, 86, 86, 86, 86, 111, 111, 115, 115, 118, 118, 142, 142, 156, 156, 160, 160, 178, 178, 178, 178, 339, 339, 341, 341, 346, 346, 495, 495, 502, 502, 510, 510, 514, 514, 541, 541, 545, 545, 956, 956, 960, 960, 964, 964, 2296, 2296, 2296, 2296, 2297, 2297, 2300, 2300], "q = (1/2, 0, 1/2)": [42, 52, 58, 60, 70, 72, 81, 81, 82, 84, 95, 101, 104, 112, 116, 116, 120, 124, 129, 142, 150, 158, 160, 164, 167, 176, 180, 186, 339, 340, 340, 341, 345, 347, 494, 496, 501, 501, 511, 511, 513, 513, 541, 542, 544, 545, 952, 952, 961, 961, 963, 968, 2296, 2296, 2296, 2296, 2296, 2297, 2300, 2301], "q = (1/2, 1/2, 0)": [53, 53, 62, 62, 69, 69, 72, 72, 87, 87, 100, 100, 104, 104, 116, 116, 124, 124, 140, 140, 154, 154, 162, 162, 176, 176, 178, 178, 340, 340, 341, 341, 345, 345, 495, 495, 501, 501, 512, 512, 512, 512, 541, 541, 544, 544, 952, 952, 963, 963, 964, 964, 2296, 2296, 2296, 2296, 2297, 2297, 2300, 2300]}, "dispersion_cm-1": {"(ζ, 0, 0)": {"ζ = 0": [0, 0, 0, 72, 75, 77, 85, 85, 91, 103, 103, 104, 106, 106, 111, 111, 116, 121, 122, 131, 150, 152, 172, 173, 174, 175, 179, 179, 339, 339, 341, 341, 345, 347, 495, 496, 500, 501, 510, 512, 513, 513, 542, 542, 543, 546, 950, 953, 962, 962, 962, 970, 2296, 2296, 2296, 2297, 2297, 2297, 2299, 2301], "ζ = 1/2*": [42, 47, 58, 62, 73, 73, 77, 77, 84, 87, 96, 100, 102, 112, 114, 116, 120, 124, 132, 145, 149, 157, 161, 163, 167, 176, 180, 185, 339, 340, 340, 341, 345, 346, 494, 496, 501, 501, 511, 511, 513, 513, 541, 541, 544, 545, 951, 952, 961, 961, 963, 968, 2296, 2296, 2296, 2296, 2296, 2297, 2300, 2301], "ζ = 1": [40, 40, 50, 50, 74, 74, 81, 81, 86, 86, 86, 86, 111, 111, 115, 115, 118, 118, 142, 142, 156, 156, 160, 160, 178, 178, 178, 178, 339, 339, 341, 341, 346, 346, 495, 495, 502, 502, 510, 510, 514, 514, 541, 541, 545, 545, 956, 956, 960, 960, 964, 964, 2296, 2296, 2296, 2296, 2297, 2297, 2300, 2300]}, "(ζ, ζ, 0)": {"ζ = 0": [0, 0, 0, 72, 75, 77, 85, 85, 91, 103, 103, 104, 106, 106, 111, 111, 116, 121, 122, 131, 150, 152, 172, 173, 174, 175, 179, 179, 339, 339, 341, 341, 345, 347, 495, 496, 500, 501, 510, 512, 513, 513, 542, 542, 543, 546, 950, 953, 962, 962, 962, 970, 2296, 2296, 2296, 2297, 2297, 2297, 2299, 2301], "ζ = 1/4*": [35, 35, 56, 64, 73, 77, 77, 84, 84, 91, 94, 104, 107, 108, 111, 117, 120, 123, 127, 150, 150, 156, 156, 168, 170, 175, 179, 184, 339, 340, 340, 341, 345, 347, 495, 496, 500, 501, 511, 512, 512, 513, 541, 541, 544, 545, 951, 952, 962, 962, 962, 968, 2296, 2296, 2296, 2296, 2297, 2297, 2300, 2301], "ζ = 1/2": [53, 53, 62, 62, 69, 69, 72, 72, 87, 87, 100, 100, 104, 104, 116, 116, 124, 124, 140, 140, 154, 154, 162, 162, 176, 176, 178, 178, 340, 340, 341, 341, 345, 345, 495, 495, 501, 501, 512, 512, 512, 512, 541, 541, 544, 544, 952, 952, 963, 963, 964, 964, 2296, 2296, 2296, 2296, 2297, 2297, 2300, 2300]}, "(0, 0, ζ)": {"ζ = 0": [0, 0, 0, 72, 72, 77, 85, 85, 91, 103, 103, 104, 106, 106, 111, 111, 116, 121, 125, 139, 150, 152, 152, 172, 175, 179, 179, 185, 339, 339, 341, 341, 345, 347, 495, 496, 500, 503, 510, 510, 513, 513, 542, 542, 543, 546, 953, 958, 962, 962, 962, 962, 2296, 2296, 2296, 2297, 2297, 2297, 2299, 2301], "ζ = 1/2*": [25, 25, 43, 62, 62, 79, 82, 82, 88, 94, 94, 96, 113, 113, 114, 114, 115, 116, 133, 146, 147, 154, 154, 171, 174, 179, 179, 183, 339, 339, 341, 341, 345, 347, 495, 496, 501, 503, 510, 510, 513, 513, 541, 541, 544, 546, 954, 957, 961, 961, 963, 963, 2296, 2296, 2296, 2297, 2297, 2297, 2300, 2301], "ζ = 1": [40, 40, 50, 50, 74, 74, 81, 81, 86, 86, 86, 86, 111, 111, 115, 115, 118, 118, 142, 142, 156, 156, 160, 160, 178, 178, 178, 178, 339, 339, 341, 341, 346, 346, 495, 495, 502, 502, 510, 510, 514, 514, 541, 541, 545, 545, 956, 956, 960, 960, 964, 964, 2296, 2296, 2296, 2296, 2297, 2297, 2300, 2300]}}, "density_of_states": {"bin_width_cm-1": 200, "percent_of_modes": [47, 10, 20, 0, 10, 0, 0, 0, 0, 0, 0, 13]}, "mean_frequency_cm-1": 593, "mean_frequency_by_element_cm-1": {"K": 96, "B": 816, "C": 752, "N": 502}, "debye_temperature_of_the_mean_frequency_K": 1137, "widest_gap_cm-1": 1326, "branch_groups": [{"branches": 28, "range_cm-1": [0, 186], "kinetic_energy_percent": {"N": 56, "K": 21, "C": 18}}, {"branches": 6, "range_cm-1": [339, 347], "kinetic_energy_percent": {"C": 76, "N": 24}}, {"branches": 4, "range_cm-1": [494, 503], "kinetic_energy_percent": {"C": 58, "N": 42}}, {"branches": 4, "range_cm-1": [510, 514], "kinetic_energy_percent": {"C": 78, "N": 22}}, {"branches": 4, "range_cm-1": [541, 546], "kinetic_energy_percent": {"C": 92}}, {"branches": 6, "range_cm-1": [950, 970], "kinetic_energy_percent": {"B": 81, "N": 11}}, {"branches": 8, "range_cm-1": [2296, 2301], "kinetic_energy_percent": {"C": 59, "N": 41}}], "zero_point_energy_meV_per_atom": 110.3, "vibrational_free_energy_meV_per_atom": {"50 K": 110, "100 K": 107, "200 K": 94, "298 K": 73, "600 K": -21, "1000 K": -195}, "vibrational_entropy_J_per_K_mol_atoms": {"50 K": 3.0, "100 K": 8.4, "200 K": 16.7, "298 K": 23.0, "600 K": 36.1, "1000 K": 47.0}, "isochoric_heat_capacity_J_per_K_mol_atoms": {"50 K": 5.5, "100 K": 9.8, "200 K": 14.4, "298 K": 16.9, "600 K": 20.4, "1000 K": 22.4}, "isochoric_specific_heat_at_298_K_J_per_g_K": 1.1, "mean_on_site_force_constant_N_per_m": {"K": 24, "B": 502, "C": 833, "N": 654}, "rms_displacement_along_one_axis_at_298_K_Å": {"K": 0.185, "B": 0.158, "C": 0.17, "N": 0.204}, "rms_displacement_along_one_axis_at_0_K_Å": {"K": 0.072, "B": 0.068, "C": 0.075, "N": 0.09}, "rms_displacement_by_axis_at_298_K_Å": {"K": {"c": 0.177, "perpendicular to c": 0.188}, "B": {"c": 0.159, "perpendicular to c": 0.157}, "C": {"c": 0.172, "perpendicular to c": 0.168}, "N": {"c": 0.212, "perpendicular to c": 0.199}}}, "structure": {"origin_choice": 2, "cell": {"a": 6.992, "c": 14.18}, "sites": [["K", "4a", 0, 0.25, 0.125], ["B", "4b", 0, 0.25, 0.625], ["C", "16f", 0.1075, 0.0974, 0.6883], ["N", "16f", 0.1872, 0.4845, 0.2672]], "relaxed_in": "r²SCAN", "starting_structure": "a calculated one from the Materials Project"}, "ground_state": {"method": "r²SCAN", "program": "dft", "energy_above_hull_meV_per_atom": 403, "magnetic_order": "none"}, "notes_on_the_results": {"notes": ["The optical frequencies at Γ are without the shift of the longitudinal modes, which takes none above the highest.", "The zone's boundary is listed only where a wave doubles the cell. The softest mode there has 47% of its kinetic energy on N, 29% on K and 22% on C, and moves the atoms mostly perpendicular to c."]}, "run_times": {"this_property": ["r²SCAN single point (20 atoms, 4×4×4 k-mesh): 19 s on 4 vCPUs (Intel Xeon).", "r²SCAN single point, 69 runs: from 9 s (20 atoms, 4×4×4 k-mesh) to 39 s (40 atoms, 32 k-points) on 16 vCPUs, summing to 23 min.", "r²SCAN DFPT permittivity and Born charges with their ground state (20 atoms, 32 k-points, further k-points of its own for the field's response): 9 s on 16 vCPUs (Intel Xeon).", "phonopy, phonon spectrum and thermal properties from given force constants (20 atoms): 10 s on 4 vCPUs (AMD EPYC).", "phonopy, phonon density of states from given force constants (20 atoms): 5 s on 4 vCPUs (AMD EPYC).", "phonopy, phonon dispersion from given force constants (20 atoms): 2 s on 4 vCPUs (AMD EPYC).", "Together these used 6.3 vCPU-hours."]}}